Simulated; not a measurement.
{"formula": "Sc3Ni4Si4", "space_group": "Immm", "property": "phonon-limited electrical resistivity", "method": {"name": "Harmonic phonons and their coupling to the electrons by linear response in r²SCAN, without spin–orbit coupling, and then the Boltzmann equation, whose result our own script scales to the converged plasma energy", "program": "dft", "known_error": "In our tests it gave 0.35 to 1.6 times the measured resistivities of 37 compounds, and typically 0.85 times."}, "notes": ["The mesh of phonons stands for a supercell 11 Å wide. The electrons' smearing of 0.4 eV, with which the phonons were calculated, can hide a weak charge-density wave. For the sums over the Fermi surface, the phonons and their coupling were interpolated onto a much denser mesh.", "The resistivity that is given without an axis is the inverse of the conductivity's mean over directions, the mean free path is a mean too, and the plasma energy a root mean square.", "In our tests on 20 superconductors, λ in r²SCAN was typically 1.5 times the value inferred from experiment."], "caution": "Some of these results are doubtful; see the notes after them.", "structure": {"cell": {"a": 3.831, "b": 6.436, "c": 12.578}, "sites": [["Sc", "2a", 0, 0, 0], ["Sc", "4j", 0.5, 0, 0.3739], ["Ni", "8l", 0, 0.3036, 0.3229], ["Si", "4h", 0, 0.1895, 0.5], ["Si", "4i", 0, 0, 0.2199]], "relaxed_in": "r²SCAN", "starting_structure": "a calculated one from the Materials Project"}, "values": {"resistivity_300K_microohm_cm": 35, "resistivity_by_axis_300K_microohm_cm": {"a": 23, "b": 64, "c": 36}, "resistivity_rise_300K_percent_per_K": 0.4, "resistivity_77K_microohm_cm": 3.6, "resistivity_of_8nm_wire_along_best_of_three_axes_300K_microohm_cm": 41, "current_weighted_mean_free_path_300K_nm": 7.1, "drude_lifetime_300K_fs": 18, "electronic_thermal_conductivity_by_wiedemann_franz_300K_W_per_m_K": 21, "plasma_energy_eV": 2.8, "plasma_energy_by_axis_eV": {"a": 3.4, "b": 2.1, "c": 2.8}, "root_mean_square_fermi_speed_1e6_m_per_s": 0.32, "states_of_both_spins_at_fermi_level_per_eV_per_atom": 0.41, "electron_phonon_coupling_lambda": 0.26, "transport_electron_phonon_coupling": 0.25, "phonon_energy_below_which_half_of_the_transport_coupling_lies_meV": 23, "phonon_energy_below_which_half_of_the_resistivity_at_77K_lies_meV": 20}, "ground_state": {"method": "r²SCAN", "program": "dft", "energy_above_hull_meV_per_atom": 0, "magnetic_order": "none"}, "notes_on_the_results": {"notes": ["In μΩ cm, the resistivity is 1207 times the transport coupling, λ_tr, over the square of the plasma energy in eV, times 0.90 for how fully 300 K excites the phonons, and times 0.99 for the rest: the current favours the states that scatter least, and the bands change within kT of the Fermi level. The rise with temperature and the value at 77 K are by Ziman's formula, which at 77 K lay 10 to 80% above the full Boltzmann equation in our tests.", "The wire is a square one along a, the best of three directions at right angles, whose walls scatter every electron diffusely. Wires in other directions may differ: in our two tests on cubic metals, they gave up to 7% more in NiAl, and about twice as much in ReO₃.", "The mean free path isn't scaled to the converged plasma energy, and its convergence with the mesh for the Fermi surface wasn't checked. With an eighth of the points on the mesh for the Fermi surface, the resistivity comes out within 1%, and the wire's differs by under 1%. The full mesh's density of states is within 3% of the converged one. The phonons' own mesh wasn't refined. The phonons were calculated directly at none of the wavevectors that would double the primitive cell, so an instability there could be missed."]}, "run_times": {"this_property": ["r²SCAN single point (11 atoms, 72 k-points): 8 s on 4 vCPUs (AMD EPYC).", "r²SCAN single point (11 atoms, 648 k-points): 8 s on 16 vCPUs (AMD EPYC).", "r²SCAN relaxation (11 atoms, 240 k-points, 2 steps): 8 s on 16 vCPUs (AMD EPYC).", "r²SCAN DFPT electron–phonon coupling with its ground state, Boltzmann resistivity and Eliashberg equations (11 atoms, 243 k-points, 9-point q-mesh, 4,608-point fine k- and q-mesh): 70 min on 60 vCPUs (Intel Xeon).", "Together these used 70 vCPU-hours."]}}